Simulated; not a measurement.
{"material": "amorphous Sc₀.₇Ca₀.₃O₁.₁₆N₀.₁₃ on GaN", "family": "amorphous insulators on GaN and silicon carbide", "design": {"channel": "GaN", "host": "Sc", "guest": "Ca", "share": 0.3, "nitrogen": 0.1}, "what": "one cell of amorphous Sc₀.₇Ca₀.₃O₁.₁₆N₀.₁₃", "formula": "Ca14Sc32N6O53", "method": "Quenched from the melt with the learned potential PET-MAD, which also gave the vibrations, and relaxed with its cell in r²SCAN (our DFT code). The gap with vibrations is from one snapshot, so its difference from the gap at rest is noisy. A gap is at Γ. It passes over one filled level for every 20 anions, and up to as many empty ones that are spread over fewer than ten atoms. The optical permittivity is from r²SCAN in VASP.", "check_against_measurements": {"summary": "Barriers for holes were compared with 18 photoemission values from three groups, mostly of simple oxides on GaN. A change of insulator within one group's values was 0.63 eV off, against 1.03 eV for predicting no change, but among the metal oxides alone it was hardly better than predicting no change. Barriers for electrons failed the same check (1.6 eV off, no better than no change), and oxynitrides, the interface's own dipole and the other properties are unchecked.", "properties": {"barrier for holes": {"bar": "missed, with an error in a change of 0.63 eV, where 0.5 was allowed and predicting no change gives 1.03", "least_change_taken_as_resolved": "0.65 eV"}}, "failed": {"barrier for electrons": "an error in a change of 1.63 eV, against a bar of 0.50 and 1.60 for predicting no change"}}, "known_limit": "Against 12 measured cases on GaN and SiC, ten of this method's conduction edges were within about 0.8 eV, as often high as low. MgO's was about 3 eV too low, and that of an oxide of Al and Ti 1.5 eV too high. So a change in the barrier for electrons between insulators was no better than predicting none.", "caveats": ["By our own rule, a cell is partly crystallised if its cations' strongest Bragg peak is over half a perfect crystal's. Glassy ones have 0.15 to 0.4 of it, and some lie between.", "The hybrid's gaps of these glasses can miss those of real films by about 2 eV either way. Silica's is 9.9 eV against a measured 8.9 (Afanas'ev and Stesmans, 2000), and MgO's barriers on GaN are 2.3 eV for holes and 0.1 for electrons, against a measured 1.2 and 2.8 (Supardan and colleagues, 2019)."], "quench_ps": 13.8, "partly_crystallised": false, "gap_ev": {"r2scan": 3.437, "hse06": 4.219, "dielectric_dependent_pbe0": 4.949, "dielectric_dependent_pbe0_with_vibrations": 4.819}, "cations": {"Ca": {"anions_around": 5.571, "median_bond_angstrom": 2.376}, "Sc": {"anions_around": 5.25, "median_bond_angstrom": 2.085}}, "largest_force_left_ev_angstrom": 0.027, "structure_from_learned_potential": {"lattice_angstrom": [[11.394, 0.0, 0.0], [0.0, 11.394, 0.0], [0.0, 0.0, 11.394]], "sites_fractional": [["O", 0.9845, 0.6808, 0.8818], ["Ca", 0.9732, 0.7939, 0.2262], ["Sc", 0.8614, 0.0547, 0.2522], ["Sc", 0.6881, 0.5681, 0.1491], ["Ca", 0.4067, 0.5595, 0.9181], ["Ca", 0.4487, 0.3174, 0.4798], ["O", 0.1661, 0.837, 0.746], ["O", 0.4753, 0.2555, 0.1698], ["O", 0.111, 0.6423, 0.2356], ["N", 0.1579, 0.1879, 0.4405], ["O", 0.6501, 0.7294, 0.0505], ["O", 0.3347, 0.3244, 0.654], ["Sc", 0.6406, 0.7234, 0.8687], ["Sc", 0.8884, 0.6551, 0.7175], ["O", 0.664, 0.4319, 0.261], ["Sc", 0.9929, 0.1386, 0.5272], ["Ca", 0.9558, 0.379, 0.7118], ["Sc", 0.9372, 0.1043, 0.7994], ["Ca", 0.7154, 0.193, 0.5776], ["Ca", 0.9575, 0.2544, 0.0815], ["O", 0.1703, 0.4528, 0.4591], ["O", 0.4087, 0.4688, 0.3409], ["O", 0.3335, 0.7015, 0.2436], ["O", 0.8565, 0.0352, 0.646], ["N", 0.0527, 0.0218, 0.9114], ["Ca", 0.4855, 0.0642, 0.2489], ["Sc", 0.5834, 0.8104, 0.4288], ["O", 0.0446, 0.9571, 0.465], ["O", 0.641, 0.3372, 0.7277], ["Sc", 0.3323, 0.1949, 0.0471], ["O", 0.3352, 0.0912, 0.9053], ["O", 0.8301, 0.5021, 0.8244], ["Sc", 0.7179, 0.077, 0.0127], ["O", 0.5045, 0.5503, 0.1047], ["O", 0.1607, 0.2343, 0.0479], ["Sc", 0.6527, 0.3034, 0.1304], ["O", 0.4431, 0.8536, 0.5133], ["Sc", 0.5636, 0.5282, 0.3966], ["Sc", 0.8597, 0.924, 0.498], ["O", 0.8088, 0.8596, 0.3282], ["O", 0.7829, 0.7797, 0.7903], ["Sc", 0.043, 0.5855, 0.5155], ["N", 0.9494, 0.7491, 0.5666], ["Sc", 0.1314, 0.0298, 0.07], ["Sc", 0.9897, 0.5188, 0.22], ["O", 0.5516, 0.85, 0.7939], ["O", 0.5895, 0.9803, 0.0725], ["O", 0.8668, 0.6304, 0.1391], ["O", 0.5406, 0.8737, 0.2664], ["Sc", 0.1128, 0.8271, 0.57], ["Sc", 0.2322, 0.1909, 0.6039], ["O", 0.2061, 0.5908, 0.974], ["O", 0.5883, 0.0812, 0.6919], ["O", 0.8324, 0.9353, 0.1068], ["Sc", 0.1412, 0.3278, 0.3394], ["Sc", 0.4795, 0.7246, 0.1619], ["O", 0.79, 0.0103, 0.8685], ["Ca", 0.4474, 0.9304, 0.9433], ["Sc", 0.4683, 0.0131, 0.5769], ["O", 0.8112, 0.5418, 0.6035], ["O", 0.1139, 0.8526, 0.0994], ["O", 0.6294, 0.6693, 0.2891], ["Sc", 0.2814, 0.4941, 0.6165], ["O", 0.9843, 0.3453, 0.2676], ["O", 0.3066, 0.6021, 0.7516], ["N", 0.0862, 0.1447, 0.6919], ["O", 0.9247, 0.548, 0.3789], ["O", 0.008, 0.4464, 0.0461], ["O", 0.6247, 0.2297, 0.9587], ["O", 0.8958, 0.284, 0.5564], ["Ca", 0.4842, 0.2219, 0.793], ["Sc", 0.7043, 0.944, 0.7245], ["Sc", 0.41, 0.4201, 0.1741], ["Sc", 0.6936, 0.8533, 0.1725], ["O", 0.3199, 0.0501, 0.6587], ["O", 0.8407, 0.0931, 0.4205], ["O", 0.4403, 0.5172, 0.5595], ["Sc", 0.1524, 0.6649, 0.809], ["N", 0.7733, 0.1788, 0.1578], ["O", 0.4828, 0.1246, 0.4456], ["O", 0.3814, 0.7617, 0.02], ["O", 0.2274, 0.4276, 0.2033], ["O", 0.6106, 0.6539, 0.5189], ["Sc", 0.1828, 0.4153, 0.0337], ["Ca", 0.7968, 0.6707, 0.4493], ["Ca", 0.4493, 0.706, 0.6487], ["Sc", 0.6435, 0.4961, 0.6434], ["O", 0.6355, 0.3907, 0.4906], ["O", 0.069, 0.5455, 0.6924], ["O", 0.6883, 0.8936, 0.5465], ["O", 0.883, 0.2594, 0.8673], ["N", 0.195, 0.6823, 0.4989], ["O", 0.2979, 0.0587, 0.1619], ["Ca", 0.8225, 0.3697, 0.3936], ["Ca", 0.9241, 0.8666, 0.9367], ["O", 0.3529, 0.3746, 0.995], ["O", 0.5686, 0.5902, 0.7882], ["Ca", 0.1806, 0.0249, 0.3347], ["Sc", 0.7339, 0.3508, 0.8758], ["Sc", 0.2213, 0.717, 0.1025], ["Sc", 0.8986, 0.5555, 0.9734], ["Sc", 0.1886, 0.0179, 0.7924], ["Sc", 0.2516, 0.5936, 0.3539], ["O", 0.0286, 0.071, 0.2061], ["O", 0.7425, 0.4386, 0.0351]]}, "structure_after_r2scan": {"lattice_angstrom": [[11.529, 0.185, -0.23], [0.185, 11.316, -0.077], [-0.23, -0.077, 11.311]], "sites_fractional": [["O", 0.9843, 0.6754, 0.8763], ["Ca", 0.015, 0.7851, 0.2974], ["Sc", 0.8711, 0.0559, 0.2423], ["Sc", 0.6962, 0.571, 0.1393], ["Ca", 0.4072, 0.5541, 0.9229], ["Ca", 0.4559, 0.3273, 0.5004], ["O", 0.1736, 0.83, 0.7429], ["O", 0.4891, 0.2517, 0.1614], ["O", 0.1217, 0.6237, 0.2227], ["N", 0.1548, 0.187, 0.4501], ["O", 0.6381, 0.7329, 0.0483], ["O", 0.3318, 0.3281, 0.6589], ["Sc", 0.6369, 0.7212, 0.8636], ["Sc", 0.8924, 0.6631, 0.7135], ["O", 0.6943, 0.4347, 0.2562], ["Sc", 0.9941, 0.1361, 0.5237], ["Ca", 0.9586, 0.3812, 0.7096], ["Sc", 0.9377, 0.0956, 0.7982], ["Ca", 0.7151, 0.1923, 0.5696], ["Ca", 0.9627, 0.2543, 0.0778], ["O", 0.154, 0.4631, 0.4574], ["O", 0.4394, 0.44, 0.3431], ["O", 0.3472, 0.6792, 0.2537], ["O", 0.8496, 0.0355, 0.6425], ["N", 0.0508, 0.003, 0.9139], ["Ca", 0.4878, 0.0727, 0.2617], ["Sc", 0.5612, 0.8013, 0.4321], ["O", 0.0294, 0.9577, 0.4476], ["O", 0.6346, 0.3395, 0.7175], ["Sc", 0.3275, 0.1919, 0.0555], ["O", 0.3019, 0.0532, 0.9431], ["O", 0.8132, 0.5029, 0.8002], ["Sc", 0.7149, 0.0732, 0.0117], ["O", 0.5132, 0.54, 0.1087], ["O", 0.1584, 0.2355, 0.0352], ["Sc", 0.6582, 0.3063, 0.1221], ["O", 0.4298, 0.8543, 0.5194], ["Sc", 0.585, 0.5159, 0.3773], ["Sc", 0.8446, 0.9338, 0.4878], ["O", 0.8162, 0.8596, 0.3218], ["O", 0.7779, 0.7735, 0.7919], ["Sc", 0.0276, 0.5936, 0.5072], ["N", 0.9353, 0.7656, 0.5732], ["Sc", 0.1421, 0.0291, 0.0692], ["Sc", 0.9862, 0.5259, 0.2074], ["O", 0.5505, 0.8539, 0.7911], ["O", 0.5862, 0.9888, 0.0799], ["O", 0.8619, 0.632, 0.1141], ["O", 0.5361, 0.8725, 0.2692], ["Sc", 0.0941, 0.8399, 0.5723], ["Sc", 0.2339, 0.1854, 0.6147], ["O", 0.21, 0.5913, 0.9789], ["O", 0.5983, 0.0825, 0.6951], ["O", 0.8196, 0.9421, 0.1038], ["Sc", 0.1443, 0.3264, 0.3395], ["Sc", 0.4827, 0.7181, 0.1659], ["O", 0.7943, 0.0081, 0.8675], ["Ca", 0.4501, 0.92, 0.9513], ["Sc", 0.4725, 0.0118, 0.5896], ["O", 0.8389, 0.5405, 0.5803], ["O", 0.1382, 0.8661, 0.1536], ["O", 0.6369, 0.67, 0.2875], ["Sc", 0.2537, 0.4881, 0.628], ["O", 0.9878, 0.3571, 0.2682], ["O", 0.3046, 0.5984, 0.7576], ["N", 0.0885, 0.1255, 0.6918], ["O", 0.9229, 0.5851, 0.3587], ["O", 0.0084, 0.4464, 0.0351], ["O", 0.6272, 0.232, 0.9476], ["O", 0.8964, 0.2814, 0.5595], ["Ca", 0.4914, 0.2268, 0.7887], ["Sc", 0.7089, 0.9412, 0.7232], ["Sc", 0.4132, 0.4127, 0.1742], ["Sc", 0.6926, 0.8561, 0.1766], ["O", 0.3392, 0.0624, 0.6884], ["O", 0.8331, 0.0999, 0.4122], ["O", 0.3634, 0.5552, 0.5264], ["Sc", 0.1548, 0.6657, 0.8169], ["N", 0.7813, 0.183, 0.1465], ["O", 0.4842, 0.1311, 0.4642], ["O", 0.3781, 0.7578, 0.0273], ["O", 0.2397, 0.4005, 0.206], ["O", 0.6027, 0.637, 0.5208], ["Sc", 0.1839, 0.4148, 0.0351], ["Ca", 0.7848, 0.6861, 0.4448], ["Ca", 0.4356, 0.6977, 0.6494], ["Sc", 0.6741, 0.5014, 0.6456], ["O", 0.6462, 0.3939, 0.4932], ["O", 0.0782, 0.5474, 0.6878], ["O", 0.6782, 0.8884, 0.5358], ["O", 0.8888, 0.2599, 0.8573], ["N", 0.1489, 0.7116, 0.4624], ["O", 0.2986, 0.0828, 0.1884], ["Ca", 0.8377, 0.3815, 0.3982], ["Ca", 0.9162, 0.8601, 0.9513], ["O", 0.3504, 0.3696, 0.9913], ["O", 0.5665, 0.5891, 0.7774], ["Ca", 0.1793, 0.0216, 0.3299], ["Sc", 0.7347, 0.3435, 0.8666], ["Sc", 0.2262, 0.7153, 0.1179], ["Sc", 0.8919, 0.5503, 0.9594], ["Sc", 0.1891, 0.0042, 0.8021], ["Sc", 0.2585, 0.5955, 0.3786], ["O", 0.0314, 0.0898, 0.1957], ["O", 0.7435, 0.4409, 0.02]]}, "run_times": ["r²SCAN and HSE06 on the channel's crystal in our DFT code (4 atoms): 11 s on 16 vCPUs (Intel Xeon).", "melt, quench and vibrations of the glass with PET-MAD, 6 runs (105 atoms): 922 to 1,402 s each on 4 vCPUs (AMD EPYC, Intel Xeon).", "r²SCAN relaxation of the glass in our DFT code, 6 runs (105 atoms): 171 to 815 s each on 16 vCPUs (AMD EPYC, Intel Xeon).", "levels of the glass in our DFT code, once with HSE06 and twice with dielectric-dependent PBE0, 6 runs (105 atoms): 298 to 610 s each on 16 vCPUs (AMD EPYC, Intel Xeon).", "melt and quench of the insulator on the channel with PET-MAD, 10 runs (291 atoms): 600 to 1,014 s each on 16 vCPUs (AMD EPYC, Intel Xeon).", "r²SCAN relaxation of the stack in our DFT code, 10 runs (381 atoms): 415 to 876 s each on 16 vCPUs (AMD EPYC, Intel Xeon)."]}